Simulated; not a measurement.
{"formula": "C4H10Cl4NbS2", "space_group": "P2_1", "property": "electric field gradients and quadrupole couplings", "method": {"name": "r²SCAN+rVV10", "program": "dft", "known_error": "In our tests on 74 crystals, none a known magnet or with a U, 83 quadrupole couplings lay typically 10% from the measured ones, but small ones can be far off, and in four salts with nearly degenerate d orbitals Fe's Mössbauer splittings were mostly 1.6 to 3 times too large."}, "notes": ["The gradients are for atoms at rest. Vzz is the tensor's principal value of largest size. A coupling is the size of eQVzz/h, for the isotope's tabulated quadrupole moment Q (Stone, IAEA, INDC(NDS)-0833, 2021). A site's number counts its element's sites in the structure's order.", "The gradients are those of the magnetic state, whose order, uneven filling of the orbitals or slight distortion can give a site a gradient or an asymmetry that the structure's symmetry forbids. Where it makes a site's atoms differ, the largest is given. An NQR line leaves out the hyperfine field of that order, which would split it.", "Our tests had no ²H. Where water or a CH₃, NH₃ or NH₄ group turns, a measured coupling is an average, and can be far smaller.", "The remaining notes are on the crystal's structure and ground state.", "Without a U, the gap in r²SCAN+rVV10 of a compound with moments on an open d shell can be several times too narrow.", "r²SCAN+rVV10 can choose the wrong magnetic order, or give one to a crystal that really has none."], "caution": "Some of these results are doubtful; see the notes after them.", "structure": {"cell": {"a": 7.209, "b": 11.223, "c": 7.948, "beta": 115.81}, "sites": [["Nb", "2a", 0.1939, -0.0002, 0.2458], ["C", "2a", 0.0194, 0.0854, 0.7501], ["C", "2a", 0.3159, 0.3525, 0.6606], ["C", "2a", 0.4033, 0.8801, 0.9612], ["C", "2a", 0.4355, 0.0123, 0.9462], ["H", "2a", 0.0226, 0.4918, 0.2754], ["H", "2a", 0.05, 0.122, 0.6377], ["H", "2a", 0.1048, 0.6352, 0.2392], ["H", "2a", 0.2279, 0.2929, 0.7064], ["H", "2a", 0.2521, 0.8509, 0.8586], ["H", "2a", 0.2659, 0.4442, 0.659], ["H", "2a", 0.2963, 0.3267, 0.5216], ["H", "2a", 0.4171, 0.5432, 0.9457], ["H", "2a", 0.4324, 0.0328, 0.8105], ["H", "2a", 0.481, 0.3284, 0.0613], ["S", "2a", 0.242, 0.106, 0.9699], ["S", "2a", 0.4151, 0.834, 0.1847], ["Cl", "2a", 0.0284, 0.6487, 0.73], ["Cl", "2a", 0.0691, 0.3909, 0.9923], ["Cl", "2a", 0.1961, 0.8814, 0.4926], ["Cl", "2a", 0.4988, 0.106, 0.4144]], "relaxed_in": "r²SCAN+rVV10", "starting_structure": "a calculated one from the Materials Cloud three-dimensional crystals database, as copied in the data set Massive Atomic Diversity"}, "values": {"sites": {"Nb": {"Vzz_1e21_V_per_m2": 8.75, "asymmetry": 0.09, "isotope": "93Nb", "quadrupole_coupling_size_MHz": 67.7, "highest_NQR_line_MHz": 11.3}, "C1": {"Vzz_1e21_V_per_m2": 3.11, "asymmetry": 0.07}, "C2": {"Vzz_1e21_V_per_m2": 3.07, "asymmetry": 0.07}, "C3": {"Vzz_1e21_V_per_m2": 2.87, "asymmetry": 0.42}, "C4": {"Vzz_1e21_V_per_m2": 2.79, "asymmetry": 0.38}, "H1": {"Vzz_1e21_V_per_m2": 2.81, "asymmetry": 0.05, "isotope": "2H", "quadrupole_coupling_size_MHz": 0.194, "highest_NQR_line_MHz": 0.148}, "H2": {"Vzz_1e21_V_per_m2": 2.74, "asymmetry": 0.05, "isotope": "2H", "quadrupole_coupling_size_MHz": 0.19, "highest_NQR_line_MHz": 0.144}, "H3": {"Vzz_1e21_V_per_m2": 2.78, "asymmetry": 0.05, "isotope": "2H", "quadrupole_coupling_size_MHz": 0.192, "highest_NQR_line_MHz": 0.146}, "H4": {"Vzz_1e21_V_per_m2": 2.83, "asymmetry": 0.03, "isotope": "2H", "quadrupole_coupling_size_MHz": 0.195, "highest_NQR_line_MHz": 0.148}, "H5": {"Vzz_1e21_V_per_m2": 2.7, "asymmetry": 0.04, "isotope": "2H", "quadrupole_coupling_size_MHz": 0.187, "highest_NQR_line_MHz": 0.142}, "H6": {"Vzz_1e21_V_per_m2": 2.77, "asymmetry": 0.04, "isotope": "2H", "quadrupole_coupling_size_MHz": 0.191, "highest_NQR_line_MHz": 0.145}, "H7": {"Vzz_1e21_V_per_m2": 2.77, "asymmetry": 0.04, "isotope": "2H", "quadrupole_coupling_size_MHz": 0.192, "highest_NQR_line_MHz": 0.146}, "H8": {"Vzz_1e21_V_per_m2": 2.66, "asymmetry": 0.04, "isotope": "2H", "quadrupole_coupling_size_MHz": 0.184, "highest_NQR_line_MHz": 0.14}, "H9": {"Vzz_1e21_V_per_m2": 2.69, "asymmetry": 0.05, "isotope": "2H", "quadrupole_coupling_size_MHz": 0.186, "highest_NQR_line_MHz": 0.141}, "H10": {"Vzz_1e21_V_per_m2": 2.67, "asymmetry": 0.04, "isotope": "2H", "quadrupole_coupling_size_MHz": 0.185, "highest_NQR_line_MHz": 0.14}, "S1": {"Vzz_1e21_V_per_m2": -19.8, "asymmetry": 0.71, "isotope": "33S", "quadrupole_coupling_size_MHz": 33.2, "highest_NQR_line_MHz": 18.0}, "S2": {"Vzz_1e21_V_per_m2": -19.5, "asymmetry": 0.71, "isotope": "33S", "quadrupole_coupling_size_MHz": 32.7, "highest_NQR_line_MHz": 17.7}, "Cl1": {"Vzz_1e21_V_per_m2": 7.46, "asymmetry": 0.8, "Vzz_axis": "towards a neighbouring Nb", "isotope": "35Cl", "quadrupole_coupling_size_MHz": 14.7, "highest_NQR_line_MHz": 8.11}, "Cl2": {"Vzz_1e21_V_per_m2": 7.35, "asymmetry": 0.08, "Vzz_axis": "at 14° to its shortest bond (to Nb)", "isotope": "35Cl", "quadrupole_coupling_size_MHz": 14.5, "highest_NQR_line_MHz": 7.27}, "Cl3": {"Vzz_1e21_V_per_m2": 7.79, "asymmetry": 0.85, "Vzz_axis": "towards a neighbouring Nb", "isotope": "35Cl", "quadrupole_coupling_size_MHz": 15.4, "highest_NQR_line_MHz": 8.57}, "Cl4": {"Vzz_1e21_V_per_m2": 6.61, "asymmetry": 0.08, "Vzz_axis": "at 16° to its shortest bond (to Nb)", "isotope": "35Cl", "quadrupole_coupling_size_MHz": 13.1, "highest_NQR_line_MHz": 6.54}}}, "ground_state": {"method": "r²SCAN+rVV10", "program": "dft", "energy_above_hull_meV_per_atom": 35, "magnetic_order": "ferromagnetic", "kind_of_order_is_decided_in_this_method": false}, "notes_on_the_results": {"notes": ["By Löwdin's projections, Cl1's p orbital along the axis of Vzz holds 1.72 electrons, and the two across it 1.86 each on average; Cl2's p orbital along the axis of Vzz holds 1.71 electrons, and the two across it 1.84 each on average; Cl3's p orbital along the axis of Vzz holds 1.71 electrons, and the two across it 1.86 each on average. These counts move charge from anions to cations, so they compare only between sites with like neighbours, and to about 0.03 electron. In our tests an imbalance of under 0.2 electron followed the gradient poorly.", "Where the asymmetry is near 1, Vzz's sign and axis say little.", "The remaining notes are on the crystal's structure and ground state.", "The magnetic order is undecided, since the lowest states are too close to rank with confidence."]}, "run_times": {"this_property": ["r²SCAN+rVV10 single point with electric field gradients (42 atoms, 80 k-points, spin-polarised): 96 s on 16 vCPUs (Intel Xeon).", "r²SCAN+rVV10 single point (42 atoms, 80 k-points, spin-polarised): 2.2 min on 16 vCPUs (AMD EPYC).", "Together these used 61 vCPU-minutes."]}}